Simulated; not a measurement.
{"formula": "ZrMo2O8", "space_group": "C2/m", "property": "point defect", "of": {"defect": "Nb on Zr's site"}, "method": {"name": "HSE06 supercell at one k-point, with the atoms relaxed from where r²SCAN+rVV10 left them after a search in PBEsol, and corrected for its size, with r²SCAN+rVV10's changes of energy in a larger supercell of 132 atoms", "program": "VASP 6.6.1, with our DFT code for the band gap and the permittivities, and pydefect 0.10.1 for the correction", "known_error": "Twenty donors' levels were 0.13 eV from measured ones on average, but the eight deeper than 0.1 eV were 0.3 off and the worst 1.2; those tests had no larger supercell and no relaxation in the hybrid."}, "notes": ["Charges from +1 to −1 were calculated, in a supercell of 66 atoms whose images lie 9.7 Å apart. There, at one mean-value k-point, away from Γ, VASP relaxed ten defect structures with PBEsol, and then, with r²SCAN+rVV10, the best at each charge that the defect held. A relaxation stops, often at its first step in the second functional, once it is predicted to gain under 4 meV more in the first or 8 meV in the second, and that gain is counted. One that runs out of steps may have up to 50 meV left. The size correction (after Kumagai and Oba) uses a static permittivity of 10 to 24 by axis.", "Where Nb has a partly filled d or f shell, its levels are less sure, since its starting structures and spins are r²SCAN's, and a hybrid too can misplace such a shell.", "Each charge's spin was chosen in PBEsol, at a k-point that splits degenerate levels, so a higher one may be the true one. Only the nearest neighbours are listed, so longer bonds may be left out.", "The remaining notes are on the crystal's structure and ground state.", "In a wide-gap oxide of Ti, V, Nb, Ta, Mo or W, the gap in r²SCAN+rVV10 is typically 0 to 15% below the measured edge of absorption, by our tests."], "caution": "Some of these results are doubtful; see the notes after them.", "structure": {"cell": {"a": 9.713, "b": 6.024, "c": 5.383, "beta": 94.35}, "sites": [["Zr", "2a", 0, 0, 0], ["Mo", "4i", 0.3452, 0, 0.3172], ["O", "4i", 0.1612, 0, 0.284], ["O", "4i", 0.3882, 0, 0.6325], ["O", "8j", 0.107, 0.2446, 0.8243]], "relaxed_in": "r²SCAN+rVV10", "starting_structure": "a calculated one from the Materials Project"}, "values": {"host_band_gap_eV": 4.43, "stable_charges": [1, 0, -1], "transition_levels": [{"charges": "+1/0", "above_valence_band_eV": 3.74, "below_conduction_band_eV": 0.69}, {"charges": "0/-1", "above_valence_band_eV": 4.08, "below_conduction_band_eV": 0.35}], "capture_of_a_carrier": {"charge_before": 0, "captures": "hole", "zero_phonon_line_eV": 3.74, "relaxation_energy_eV": 0.53, "mean_phonon_energy_meV": 112, "huang_rhys_factor": 4.7, "classical_barrier_to_nonradiative_capture_eV": 4.88, "emission_peak_if_radiative_eV": 3.21, "emission_width_at_300_K_eV": 0.58}}, "ground_state": {"method": "r²SCAN+rVV10", "program": "our DFT code", "energy_above_hull_meV_per_atom": 26, "magnetic_order": "none"}, "notes_on_the_results": {"notes": ["VASP then relaxed the perfect cell and four of the defect's structures in HSE06, on the same lattice but without dispersion forces. The perfect cell's atoms moved by up to 0.05 Å, which gained 0.38 eV, and the defect's structures were given the same moves beforehand. The valence-band top is the perfect cell's highest level, moved by r²SCAN's step from its k-point to the true top. The gap of 4.43 eV is HSE06's by our DFT code on r²SCAN's structure, plus the 0.14 eV by which relaxing widened it at the cell's k-point.", "With r²SCAN+rVV10, VASP also relaxed the states that are stable or nearly so in a larger supercell, of 132 atoms whose images lie 12.3 Å apart, and corrected them likewise. That changed their energies by 0.00 eV at +1, +0.05 eV at 0 and −0.10 eV at −1. HSE06 wasn't run in that cell, and its energies at those charges are given the same changes.", "As the Fermi level rises through the gap, the defect's charge goes from +1 to 0, then −1. (+1/0) lies 3.74 eV above the valence-band top and 0.69 eV below the conduction-band bottom. (0/−1) lies 4.08 eV above the valence-band top and 0.35 eV below the conduction-band bottom.", "Counting from the valence-band top, the study from r²SCAN+rVV10's energies, in HSE06's gap of 4.29 eV on r²SCAN's structure, has (+1/0) at 3.35 eV; (0/−1) unsettled at 4.12 eV. That study's energy at a charge of 0 isn't plain r²SCAN's, whose self-interaction tends to spread a carrier. The trapped electron's energy is taken from its orbital, as calculated in the same structure without that carrier.", "At a charge of +1, it has 6 O at 1.97 to 2.00 Å, where Zr had 6 O at 2.07 Å. At a charge of 0, with one unpaired electron and 53% of the atoms' spin on one Nb, it has 6 O at 2.00 to 2.04 Å, where Zr had 6 O at 2.07 Å. At a charge of −1, with two unpaired electrons and 51% of the atoms' spin on one Nb, it has 6 O at 2.05 Å, where Zr had 6 O at 2.07 Å.", "The defect's own relaxation in HSE06 gained 0.01 eV at +1, 0.02 eV at 0 and 0.05 eV at −1. With self-interaction taken out, the study in r²SCAN traps an electron 0.94 eV from the conduction-band bottom, at a charge of 0. Methods can differ by half an eV or more on such a carrier, even on one structure.", "At a charge of 0 the defect can capture a hole from the valence-band top, which frees 3.74 eV. The atoms then move, by 0.9 amu^½ Å in mass-weighted distance, and give 0.53 eV to phonons, so the emission peaks at 3.21 eV. Of that relaxation, 0.30 eV is the correction for the cell's size, mostly for the ions' polarisation beyond it. The motion and its forces are only those within the cell. By the forces that set off that motion, the phonons' mean energy is 112 meV, and so the Huang–Rhys factor is 4.7. That makes the band 0.57 eV wide at half its height in the cold, and 0.58 eV at 300 K. The two states' parabolas cross 4.9 eV up, which is the classical barrier to capture without light. Any error in HSE06's gap passes into these energies. Stiff modes rule the phonons' mean energy, so the Huang–Rhys factor is a lower bound. In our one test, HSE06 put the emission of C in GaN 0.6 eV too low.", "In the study in r²SCAN, the last electron at a charge of −1 is bound hardly more deeply, if at all, than one that traps itself in the perfect crystal, which gains 0.34 eV with its self-interaction avoided. So it may belong or pass to the host, and that charge may not be stable. In such a compound of Mo, HSE06's gap may be too wide as well as too narrow, and the levels' depths err with it.", "The remaining notes are on the crystal's structure and ground state.", "The crystal's relaxation moved far from the starting structure.", "The crystal lies 26 meV per atom above another structure of this formula, a measured one (COD 1540280) in space group C2/c."]}, "run_times": {"this_property": ["Our DFT code, r²SCAN single point, 2 runs (11 atoms): 8 s (72 k-points) and 14 s (240 k-points) on 4 vCPUs (AMD EPYC).", "Our DFT code, r²SCAN single point with band energies (11 atoms, 72 k-points, bands at 123 k-points): 7 s on 16 vCPUs (AMD EPYC).", "Our DFT code, r²SCAN single point with band energies, 2 runs (11 atoms): 8 s (135 k-points, bands at 4 k-points) and 9 s (72 k-points, bands at 19 k-points) on 4 vCPUs (AMD EPYC).", "Our DFT code, HSE06 single point with band energies (11 atoms, 36 k-points, bands at 5 k-points): 49 s on 16 vCPUs (AMD EPYC).", "Our DFT code, r²SCAN DFPT Γ-point phonons, permittivity and Born charges with their ground state (11 atoms, 72 k-points, further k-points of its own for the field's response): 19 s on 16 vCPUs (AMD EPYC).", "pydefect, finite-size charge corrections, 25 runs: 2 to 4 s each on 4 vCPUs, summing to 57 s.", "Its runs, timed or not, include those on the perfect crystal, and the semilocal search for the defect's structures."]}}